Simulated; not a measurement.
{"formula": "HfAl2Ge", "space_group": "I4/mmm", "property": "surface energy and work function", "of": {"face": "(1 0 1)", "terminations": ["Al, with Hf at 0.89 Å beneath it as cut", "Ge, with Al at 0.89 Å beneath it as cut"]}, "method": {"name": "r²SCAN on a slab", "program": "dft", "known_error": "In our r²SCAN tests, work functions were 0.2 eV too low on average and up to 0.7 (37 faces of 16 crystals), and five elements' mean surface energies within 21% of measurement; compounds' are untested."}, "notes": ["The surface stress is rough: in our test on one face of a metal, it went from 0.8 to 1.9 N/m with the mesh and the thickness.", "The cut breaks 21.0 Al–Ge (2.98 Å), 10.5 Al–Al (2.73 Å), 10.5 Hf–Al (2.98 Å) and 10.5 Hf–Ge (2.73 Å) bonds per nm², for the two new faces together.", "The slab's two sides differ, so its energy and stress are their means, and any pair of numbers is in the order of the terminations.", "The slab is bare and stoichiometric. A learned potential (PET-OMat) chose its cut and starting positions, from which r²SCAN relaxed it, with its middle held. A reconstruction may have been missed, and no other thickness was tried.", "The values leave out spin–orbit coupling."], "values": {"mean_surface_energy_J_per_m2": 1.49, "work_function_eV": [4.45, 4.38], "mean_tensile_surface_stress_averaged_over_directions_N_per_m": 1.1, "outer_atoms_move_out_from_slab_middle_A": [{"Al": 0.0}, {"Ge": -0.15}]}, "structure": {"cell": {"a": 3.862, "c": 9.057}, "sites": [["Hf", "2a", 0, 0, 0], ["Al", "4d", 0, 0.5, 0.25], ["Ge", "2b", 0, 0, 0.5]], "relaxed_in": "r²SCAN", "starting_structure": "a calculated one from the Alexandria database", "slab": {"atoms": 16, "thickness_A": 14.2, "surface_cell": {"a": 3.86, "b": 5.29, "gamma": 111.4}}}, "ground_state": {"method": "r²SCAN", "program": "dft", "energy_above_hull_meV_per_atom": 33, "magnetic_order": "none"}, "notes_on_the_results": {"notes": ["Another cut of this face gives 1.34 J/m²."]}, "run_times": {"this_property": ["The learned potential PET-OMat, first guess at the structure, which DFT may not use (4 atoms): 11 s on 4 vCPUs (AMD EPYC).", "The learned potential PET-OMat, screening and relaxations of candidate slabs, 3 runs (at most 112 atoms): from 19 s (1 face) to 3.4 min (12 faces) on 16 vCPUs (AMD EPYC), summing to 4.2 min.", "r²SCAN relaxation in a fixed cell (28 atoms, 49 k-points, cell with vacuum, 6 steps): 1.7 min on 4 vCPUs (AMD EPYC 9R45).", "r²SCAN relaxation in a fixed cell, 3 runs (cell with vacuum): from 20 s (12 atoms, 100 k-points, 6 steps) to 73 s (32 atoms, 35 k-points, 6 steps) on 16 vCPUs, summing to 1.9 min.", "r²SCAN single point, 6 runs: from 39 s (4 atoms, 2,940 k-points) to 2.2 min (28 atoms, 110 k-points, cell with vacuum) on 4 vCPUs (Intel Xeon), summing to 7.0 min.", "r²SCAN single point, 2 runs (cell with vacuum): 19 s (16 atoms, 196 k-points) and 1.8 min (32 atoms, 88 k-points) on 16 vCPUs.", "Together these used 2.8 vCPU-hours.", "These runs were for 4 cuts of its faces together."]}}